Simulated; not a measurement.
{"formula": "BN", "space_group": "F-43m", "property": "point defect", "of": {"defect": "N on B's site"}, "method": {"name": "HSE06 supercell at one k-point, with the atoms relaxed from where r²SCAN left them after a search in PBEsol, and corrected for its size, with r²SCAN's changes of energy in a larger supercell of 280 atoms", "program": "VASP 6.6.1, with our DFT code for the band gap and the permittivities, and pydefect 0.10.1 for the correction", "known_error": "This sort of defect wasn't checked systematically, but donors' levels deeper than 0.1 eV were 0.3 eV from measured ones on average, and anion vacancies' 0.5 eV; those tests had no larger supercell and no relaxation in the hybrid."}, "notes": ["Only the nearest neighbours are listed, so longer bonds may be left out.", "The remaining notes are on the crystal's structure and ground state.", "The measured crystal that matches it was made under high pressure, and may be only metastable at normal pressure.", "A real form can lie above another if it is made at high pressure or temperature. DFT can also misrank two forms, as r²SCAN puts rutile above anatase, and hcp Co above bcc.", "The gap in r²SCAN is typically 20 to 30% too narrow, by our tests."], "caution": "Some of these results are doubtful; see the notes after them.", "values": {"host_band_gap_eV": 5.8, "stable_charges": [2, 1, 0, -1, -2], "transition_levels": [{"charges": "+2/+1", "above_valence_band_eV": 1.51, "below_conduction_band_eV": 4.29}, {"charges": "+1/0", "above_valence_band_eV": 2.84, "below_conduction_band_eV": 2.96}, {"charges": "0/-1", "above_valence_band_eV": 4.84, "below_conduction_band_eV": 0.96}, {"charges": "-1/-2", "above_valence_band_eV": 5.48, "below_conduction_band_eV": 0.32}], "capture_of_a_carrier": {"charge_before": 1, "captures": "electron", "zero_phonon_line_eV": 2.96, "relaxation_energy_eV": 0.98, "mean_phonon_energy_meV": 120, "huang_rhys_factor": 8.2, "classical_barrier_to_nonradiative_capture_eV": 1.0, "emission_peak_if_radiative_eV": 1.98, "emission_width_at_300_K_eV": 0.81}}, "structure": {"cell": {"a": 3.61}, "sites": [["B", "4a", 0, 0, 0], ["N", "4c", 0.25, 0.25, 0.25]], "relaxed_in": "r²SCAN", "starting_structure": "a measured one from the Crystallography Open Database"}, "ground_state": {"method": "r²SCAN", "program": "our DFT code", "energy_above_hull_meV_per_atom": 59, "magnetic_order": "none"}, "notes_on_the_results": {"notes": ["Charges from +2 to −2 were calculated, in a supercell of 128 atoms whose images lie 10.2 Å apart. There, at one mean-value k-point, away from Γ, VASP relaxed 15 defect structures with PBEsol, and then, with r²SCAN, the best at each charge that the defect held. A relaxation stops, often at its first step in the second functional, once it is predicted to gain under 4 meV more in the first or 8 meV in the second, and that gain is counted. One that runs out of steps may have up to 50 meV left. The size correction (after Kumagai and Oba) uses a static permittivity of 6.9.", "VASP then relaxed the perfect cell and five of the defect's structures in HSE06, on the same lattice. The perfect cell's atoms hardly moved. The valence-band top is the perfect cell's highest level, moved by r²SCAN's step from its k-point to the true top, and the gap of 5.8 eV is HSE06's by our DFT code.", "With r²SCAN, VASP also relaxed the states that are stable or nearly so in a larger supercell, of 280 atoms whose images lie 13.0 Å apart, and corrected them likewise. That changed their energies by −0.11 eV at +2, −0.01 eV at +1, −0.01 eV at 0, −0.09 eV at −1 and −0.27 eV at −2. HSE06 wasn't run in that cell, and its energies at those charges are given the same changes. A still larger cell might move a level by up to as much again, either way.", "As the Fermi level rises through the gap, the defect's charge goes from +2 to +1, then 0, then −1, then −2. (+2/+1) lies 1.51 eV above the valence-band top and 4.29 eV below the conduction-band bottom. (+1/0) lies 2.84 eV above the valence-band top and 2.96 eV below the conduction-band bottom. (0/−1) lies 4.84 eV above the valence-band top and 0.96 eV below the conduction-band bottom. (−1/−2) lies 5.48 eV above the valence-band top and 0.32 eV below the conduction-band bottom.", "Counting from the valence-band top, the study from r²SCAN's energies, in the same gap, has (+2/+1) at 1.53 eV; (+1/0) at 3.05 eV; (0/−1) at 4.69 eV; (−1/−2) at 5.53 eV.", "At a charge of +2, it has 4 N at 1.51 Å, where B had 4 N at 1.56 Å. At a charge of +1, with one unpaired electron and 82% of the atoms' spin on two N, it has 3 N at 1.46 Å, where B had 4 N at 1.56 Å. At a charge of 0, it has 3 N at 1.43 Å, where B had 4 N at 1.56 Å, and lies 0.5 Å off the site. At a charge of −1, with one unpaired electron and 80% of the atoms' spin on two N, it has 2 N at 1.44 Å, where B had 4 N at 1.56 Å, and lies 0.7 Å off the site. At a charge of −2, it has 2 N at 1.47 Å, where B had 4 N at 1.56 Å, and lies 0.6 Å off the site.", "The defect's own relaxation in HSE06 gained 0.01 eV at +2, 0.00 eV at +1, 0.00 eV at 0, 0.01 eV at −1 and 0.20 eV at −2.", "At a charge of +1 the defect can capture an electron from the conduction-band bottom, which frees 2.96 eV. The atoms then move, by 1.0 amu^½ Å in mass-weighted distance, and give 0.98 eV to phonons, so the emission peaks at 1.98 eV. Of that relaxation, 0.18 eV is the correction for the cell's size, mostly for the ions' polarisation beyond it. The motion and its forces are only those within the cell. By the forces that set off that motion, the phonons' mean energy is 120 meV, and so the Huang–Rhys factor is 8.2. That makes the band 0.81 eV wide at half its height in the cold, and 0.81 eV at 300 K. The two states' parabolas cross 1.0 eV up, which is the classical barrier to capture without light. Any error in HSE06's gap passes into these energies. Stiff modes rule the phonons' mean energy, so the Huang–Rhys factor is a lower bound. In our one test, HSE06 put the emission of C in GaN 0.6 eV too low.", "HSE06 often makes so wide a gap too narrow, by a few tenths of an eV or, in the widest, by over 2 eV, so levels may lie further from one edge or both than is given, and one just inside the true gap may be missed.", "The remaining notes are on the crystal's structure and ground state.", "The crystal lies 59 meV per atom above another structure of this formula, a measured one (COD 9008997) in space group P6_3/mmc, whose strongest bonds, judged by their lengths, form layers."]}, "run_times": {"this_property": ["Our DFT code, r²SCAN single point (2 atoms, 9×9×9 k-mesh): 5 s on 4 vCPUs (AMD EPYC).", "Our DFT code, HSE06 single point with band energies (2 atoms, 432 k-points, bands at 1 k-point): 8 s on 16 vCPUs (AMD EPYC).", "Our DFT code, r²SCAN single point with band energies (2 atoms, 11×11×11 k-mesh, bands at 4 k-points): 2 s on 4 vCPUs (Intel Xeon 6975P-C).", "Our DFT code, r²SCAN DFPT Γ-point phonons, permittivity and Born charges with their ground state (2 atoms, 9×9×9 k-mesh, 9×9×9 k-mesh for the density and further k-points of its own for the field's response): 5 s on 4 vCPUs (Intel Xeon 6975P-C).", "pydefect, finite-size charge corrections, 24 runs: 2 to 4 s each on 4 vCPUs, summing to 57 s.", "Its runs, timed or not, include those on the perfect crystal, and the semilocal search for the defect's structures."]}}